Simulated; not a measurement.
{"formula": "Rb2CaCd2O4", "space_group": "C2/m", "property": "effective masses", "method": {"name": "r²SCAN without spin–orbit coupling or phonons, as the bare bands' conductivity masses, averaged over each edge's carriers at 300 K", "program": "The DFT code and BoltzTraP2 26.3.1", "known_error": "We have no test on bands as narrow as its holes', whose masses depend strongly on the functional, and whose real carriers often hop as small polarons, while in our tests the electrons' masses of 12 semiconductors were 8% off HSE06's."}, "notes": ["A carrier's mass is the harmonic mean over directions.", "The distance to the next band is the least at one k-point, among the states within 0.1 eV of the edge.", "Coordinates of k are in the reciprocal axes of the conventional cell.", "The remaining notes are on the crystal's structure and ground state.", "The gap of an oxide of Zn, Cd, In or tetravalent Sn in r²SCAN is often half the real one."], "structure": {"cell": {"a": 13.093, "b": 3.683, "c": 9.131, "beta": 129.7}, "sites": [["Rb", "4i", 0.1753, 0, 0.7829], ["Ca", "2a", 0, 0, 0], ["Cd", "4i", 0.3706, 0, 0.6312], ["O", "4i", 0.2161, 0, 0.3262], ["O", "4i", 0.4389, 0, 0.1056]], "relaxed_in": "r²SCAN", "starting_structure": "a calculated one from the Alexandria database"}, "values": {"electron_mass_mₑ": 0.46, "electron_masses_by_direction_mₑ": {"at 20° from the normal to the ab plane": 0.28, "at 20° from a": 0.62, "along b": 0.7}, "electron_density_of_states_mass_mₑ": 0.48, "effective_density_of_conduction_states_at_300_K_per_cm3": 8.4e+18, "conduction_bottom_at": "Γ", "distance_to_the_next_conduction_band_eV": 2.29, "hole_mass_mₑ": 3.2, "hole_masses_by_direction_mₑ": {"at 2° from [10−1]": 2.2, "along b": 3.3, "at 22° from the normal to the ab plane": 6.1}, "hole_density_of_states_mass_mₑ": 5.1, "effective_density_of_valence_states_at_300_K_per_cm3": 2.9e+20, "valence_top_at": "near k = (0.33, 0, 0.25)", "distance_to_the_next_valence_band_eV": 0.0}, "ground_state": {"method": "r²SCAN", "program": "dft", "energy_above_hull_meV_per_atom": 29, "magnetic_order": "none"}, "run_times": {"this_property": ["r²SCAN single point with band energies, 2 runs (9 atoms, 60 k-points): 11 s (bands at 1 k-point) and 41 s (bands at 96 k-points) on 4 vCPUs (Intel Xeon).", "r²SCAN single point with band energies, 4 runs (9 atoms, 60 k-points): from 6 s (bands at 299 k-points) to 10 s (bands at 320 k-points) on 16 vCPUs, summing to 32 s.", "BoltzTraP2, band interpolation and Boltzmann transport (9 atoms, 4 bands, 616 irreducible k-points): 7 s on 4 vCPUs (AMD EPYC).", "Together these used 12 vCPU-minutes."]}}